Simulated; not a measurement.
{"material": "amorphous SiO₂/largely crystalline HfO₂ with an oxide layer of 50% Rb and 50% Zr", "family": "dipole layers between amorphous silica and largely crystalline hafnia", "design": {"dopant": "Rb", "codopant": "Zr", "share": 50}, "added_cations_1e14_per_cm2": {"Rb": 3.63, "Zr": 3.63}, "method": "Learned potentials made this structure. NEP89 quenched the two films, and PET-MAD relaxed them, and then, with every mass set to 25 u, melted the middle of the stack at 5000 K, held it at 3200 K for 4.5 ps, cooled it to 1400 K in 9 ps and then to 100 K, and relaxed it. r²SCAN at 500 eV (PAW, Γ point, dipole correction) then relaxed it for up to 12 steps, towards 0.12 eV/Å. Atoms tagged 0 stayed where the potentials put them, and those tagged 2 moved as one body. The undoped stacks' and crystalline oxides' values were calculated beforehand in the DFT code, with the same PAW files. A threshold shift is the vacuum step of a blank, which is the same stack with a layer of HfO₂, less this stack's.", "check_against_measurements": "This method missed its check: for six elements, differences between mean shifts were 0.32 V off, where 0.25 was allowed and predicting no change gives 0.44. That supports a large change's direction, and not its size. The other quantities are unchecked. No measured shift was compared for Rb. No measured shift was compared for Zr.", "limits": "There is no silicon channel, gate metal or fixed charge, and the layer was put at the interface by hand. The potentials have no explicit long-range electrostatics. PET-MAD's energies favour large dipoles more than r²SCAN's do, so it probably exaggerates differences between layers. The slab's free faces can set its gap. The melt's height is fixed by an assumed volume for each oxide, which the added thickness mostly repeats.", "note": "This is one small glass. Its step scatters from glass to glass by 0.6 to 1.2 V, depending on the layer, so only the mean of many is a prediction. A state's shares are as the DFT code divides it among the atoms, and another division would give other shares.", "zero_of_the_shifts": "The blank only adds HfO₂ to HfO₂, which should shift nothing, yet its vacuum step lies 0.26 ± 0.05 V from that of the stack with no layer, for an unknown cause. So the zero of these shifts is unsure by about that much, and those from the blank were mostly more negative than the measured ones.", "threshold_shift_of_all_cells_V": {"mean": -1.13, "standard_error": 0.084, "cells": 127, "mean_from_the_stack_with_no_layer": -0.869}, "r2SCAN": {"vacuum_step_hafnia_less_silica_eV": 0.407, "slab_gap_eV": 3.582, "highest_filled_state_shares": {"O": 0.94, "Si": 0.0, "Hf": 0.06, "Rb": 0.0, "Zr": 0.0}, "lowest_empty_state_shares": {"O": 0.66, "Si": 0.25, "Hf": 0.01, "Rb": 0.06, "Zr": 0.01}, "threshold_shift_V": -2.082, "largest_force_left_eV_per_angstrom": 0.082, "dopants": {"Rb": {"effective_coordination_number": 5.73, "oxygen_bond_angstrom": 2.966, "share_of_its_oxygens_on_Si": 0.7, "share_of_its_oxygens_on_Hf": 0.43}, "Zr": {"effective_coordination_number": 5.89, "oxygen_bond_angstrom": 2.118, "share_of_its_oxygens_on_Si": 0.25, "share_of_its_oxygens_on_Hf": 0.75}}, "Si_O_Si_bridges": 43, "oxygens_on_one_Si": 10, "O_O_bonds": 0}, "structure_from_the_learned_potentials": {"cell_angstrom": [10.5, 10.5, 29.0], "elements": "O O O Si O O O Si Si Si O O O O Si O O O O O O O O O O Si Si O O O Si Si O Si O O Si O O O Si Si Si O Si O O Si O O O O O O O O Si O Si O O Si Si O Si O Si Si O Si O O O Hf O O Hf O O Hf O O O Hf O O Hf Hf Hf O O Hf Hf O O O Hf Hf O O O O O O O Hf O Hf Hf Hf O O O O O O O Hf O O Hf O O Hf O Hf O O O Hf Hf O Hf O O O O O O O O Hf Hf O O Rb Zr O O Rb Rb O O Zr O Zr O Zr Rb O O O", "tags": "100111011010110110000010100110101110001000001010011100100010110000110111221221111112122221112211212222122111121212221111221121111111212112222121111111111111111111", "positions_angstrom": [[8.642, 0.607, 12.669], [8.244, 7.063, 5.046], [1.873, 1.411, 6.865], [3.666, 8.741, 13.727], [1.941, 3.99, 12.065], [2.163, 6.126, 10.085], [1.326, 9.439, 7.134], [7.021, 6.614, 10.675], [10.001, 2.74, 9.433], [7.905, 9.722, 8.341], [7.839, 3.121, 11.999], [9.821, 8.393, 6.324], [8.058, 7.234, 11.77], [3.896, 9.891, 14.878], [4.308, 3.884, 6.254], [2.402, 1.201, 11.455], [5.905, 3.088, 10.086], [9.495, 9.501, 8.67], [7.973, 9.884, 5.13], [5.726, 4.216, 5.53], [7.394, 2.097, 5.398], [3.8, 10.243, 7.359], [0.034, 2.369, 12.374], [7.485, 3.846, 7.447], [7.551, 6.007, 9.253], [7.238, 3.66, 5.834], [0.405, 1.994, 6.614], [1.006, 2.864, 9.986], [6.357, 5.331, 11.453], [1.698, 5.361, 7.601], [6.026, 9.325, 10.761], [2.68, 9.256, 7.982], [3.651, 4.048, 10.291], [3.161, 10.285, 10.96], [9.161, 1.683, 10.324], [7.784, 0.582, 7.46], [1.443, 4.853, 6.07], [3.001, 4.612, 5.56], [5.389, 3.602, 12.887], [8.394, 4.509, 5.056], [8.338, 4.94, 8.305], [3.43, 1.327, 7.254], [1.965, 6.646, 8.54], [0.536, 7.417, 8.597], [8.753, 0.204, 14.287], [4.382, 4.26, 7.858], [9.298, 4.186, 9.378], [0.031, 8.687, 7.726], [7.431, 8.528, 7.302], [2.394, 9.695, 9.596], [4.719, 10.292, 10.534], [6.532, 9.432, 12.246], [0.649, 3.451, 5.977], [0.347, 5.81, 5.267], [7.122, 9.883, 9.698], [4.195, 2.248, 6.167], [9.213, 5.822, 5.582], [9.158, 5.789, 7.209], [6.342, 3.682, 11.583], [9.852, 1.128, 5.734], [3.586, 5.919, 12.302], [1.429, 2.536, 11.506], [8.248, 0.815, 5.906], [3.086, 7.684, 7.921], [8.273, 8.459, 5.887], [10.147, 2.132, 8.009], [2.848, 5.096, 11.181], [4.514, 3.298, 9.197], [3.798, 1.894, 8.726], [8.986, 1.965, 11.918], [3.081, 9.3, 12.261], [5.86, 7.728, 10.356], [9.015, 0.986, 21.679], [5.091, 9.823, 22.38], [8.656, 1.616, 15.032], [3.817, 2.68, 23.577], [5.29, 6.144, 22.067], [4.946, 9.475, 20.272], [9.318, 7.897, 21.26], [3.57, 8.049, 19.581], [2.493, 7.925, 14.489], [2.761, 5.493, 17.74], [1.193, 7.521, 16.706], [2.711, 7.706, 23.323], [9.9, 5.935, 19.927], [0.923, 4.356, 21.884], [5.184, 2.61, 22.037], [7.644, 0.944, 23.215], [0.253, 6.353, 21.867], [9.465, 4.437, 15.133], [2.866, 2.107, 18.864], [4.76, 5.995, 17.301], [2.47, 4.359, 23.186], [3.272, 9.661, 23.772], [8.893, 3.781, 21.391], [7.001, 6.805, 21.054], [10.352, 2.555, 22.144], [3.316, 4.134, 19.364], [5.89, 8.092, 22.868], [6.739, 5.931, 23.564], [3.677, 4.264, 21.541], [6.205, 4.329, 21.66], [7.699, 4.709, 19.265], [8.605, 9.465, 23.177], [1.016, 8.301, 22.414], [0.854, 6.204, 18.29], [4.842, 4.042, 17.866], [1.147, 0.941, 18.576], [8.026, 6.86, 19.303], [7.866, 7.565, 22.738], [8.834, 10.126, 17.088], [9.013, 2.614, 23.696], [6.899, 6.094, 14.344], [1.34, 2.689, 23.749], [1.441, 6.115, 23.628], [0.995, 0.698, 22.208], [0.454, 2.15, 17.188], [8.161, 0.084, 18.802], [7.341, 3.769, 16.622], [4.49, 6.187, 19.603], [10.102, 9.794, 21.615], [3.744, 7.734, 21.665], [2.894, 10.042, 18.781], [5.083, 5.566, 13.639], [6.028, 0.001, 23.954], [2.676, 8.892, 16.317], [8.563, 2.294, 18.486], [0.319, 2.229, 20.096], [5.056, 2.705, 19.972], [4.445, 0.771, 19.472], [9.75, 3.854, 19.47], [6.766, 6.456, 17.5], [7.777, 4.257, 23.062], [1.169, 10.09, 16.816], [6.308, 0.882, 21.65], [7.588, 8.825, 19.289], [4.027, 7.948, 17.507], [6.538, 2.696, 23.545], [9.169, 5.99, 23.074], [3.694, 0.884, 21.701], [3.896, 5.972, 23.586], [9.244, 2.908, 16.42], [2.57, 1.08, 23.348], [1.691, 7.364, 19.738], [9.864, 4.704, 17.56], [2.194, 3.67, 15.664], [7.196, 8.049, 13.632], [10.084, 9.826, 14.457], [9.335, 7.193, 17.607], [10.412, 9.126, 11.494], [5.751, 1.548, 15.052], [10.167, 10.22, 19.585], [4.381, 5.394, 15.41], [8.337, 5.81, 16.151], [7.475, 9.761, 14.633], [6.644, 3.255, 18.5], [6.202, 0.975, 18.424], [10.018, 8.753, 16.26], [10.136, 5.591, 12.897], [1.322, 4.44, 19.328], [8.915, 7.437, 14.97], [5.032, 7.77, 13.622]]}, "structure_after_r2SCAN": {"cell_angstrom": [10.5, 10.5, 29.0], "elements": "O O O Si O O O Si Si Si O O O O Si O O O O O O O O O O Si Si O O O Si Si O Si O O Si O O O Si Si Si O Si O O Si O O O O O O O O Si O Si O O Si Si O Si O Si Si O Si O O O Hf O O Hf O O Hf O O O Hf O O Hf Hf Hf O O Hf Hf O O O Hf Hf O O O O O O O Hf O Hf Hf Hf O O O O O O O Hf O O Hf O O Hf O Hf O O O Hf Hf O Hf O O O O O O O O Hf Hf O O Rb Zr O O Rb Rb O O Zr O Zr O Zr Rb O O O", "tags": "100111011010110110000010100110101110001000001010011100100010110000110111221221111112122221112211212222122111121212221111221121111111212112222121111111111111111111", "positions_angstrom": [[8.471, 0.467, 12.452], [8.244, 7.063, 5.046], [1.873, 1.411, 6.865], [3.462, 8.643, 13.696], [1.844, 3.933, 12.053], [2.078, 6.079, 10.06], [1.326, 9.439, 7.134], [6.897, 6.586, 10.59], [9.957, 2.734, 9.426], [7.905, 9.722, 8.341], [7.767, 3.09, 11.97], [9.821, 8.393, 6.324], [7.903, 7.216, 11.69], [3.633, 9.795, 14.849], [4.308, 3.884, 6.254], [2.36, 1.168, 11.454], [5.872, 3.06, 10.038], [9.495, 9.501, 8.67], [7.973, 9.884, 5.13], [5.726, 4.216, 5.53], [7.394, 2.097, 5.398], [3.8, 10.243, 7.359], [-0.068, 2.248, 12.339], [7.485, 3.846, 7.447], [7.501, 5.998, 9.195], [7.238, 3.66, 5.834], [0.405, 1.994, 6.614], [0.954, 2.81, 9.992], [6.252, 5.289, 11.353], [1.698, 5.361, 7.601], [5.912, 9.274, 10.665], [2.68, 9.256, 7.982], [3.573, 4.008, 10.272], [3.099, 10.254, 10.929], [9.055, 1.696, 10.252], [7.784, 0.582, 7.46], [1.443, 4.853, 6.07], [3.001, 4.612, 5.56], [5.257, 3.529, 12.779], [8.394, 4.509, 5.056], [8.338, 4.94, 8.305], [3.43, 1.327, 7.254], [1.965, 6.646, 8.54], [0.536, 7.417, 8.597], [8.505, 0.092, 14.087], [4.382, 4.26, 7.858], [9.31, 4.211, 9.374], [0.031, 8.687, 7.726], [7.431, 8.528, 7.302], [2.319, 9.691, 9.567], [4.632, 10.268, 10.422], [6.296, 9.343, 12.178], [0.649, 3.451, 5.977], [0.347, 5.81, 5.267], [7.072, 9.84, 9.671], [4.195, 2.248, 6.167], [9.213, 5.822, 5.582], [9.158, 5.789, 7.209], [6.275, 3.651, 11.54], [9.852, 1.128, 5.734], [3.455, 5.922, 12.221], [1.346, 2.465, 11.512], [8.248, 0.815, 5.906], [3.086, 7.684, 7.921], [8.273, 8.459, 5.887], [10.147, 2.132, 8.009], [2.738, 5.038, 11.15], [4.482, 3.296, 9.194], [3.798, 1.894, 8.726], [8.87, 1.885, 11.856], [3.007, 9.245, 12.192], [5.742, 7.686, 10.212], [8.564, 0.776, 21.436], [4.64, 9.613, 22.137], [8.391, 1.542, 14.735], [3.366, 2.47, 23.334], [4.839, 5.933, 21.824], [4.496, 9.283, 20.029], [8.854, 7.689, 20.991], [3.162, 7.843, 19.357], [2.217, 7.858, 14.345], [2.366, 5.304, 17.514], [0.866, 7.43, 16.547], [2.259, 7.496, 23.081], [9.503, 5.745, 19.695], [0.472, 4.146, 21.641], [4.733, 2.4, 21.794], [7.193, 0.733, 22.972], [-0.198, 6.142, 21.624], [9.111, 4.316, 14.924], [2.457, 1.896, 18.639], [4.399, 5.823, 17.14], [2.019, 4.149, 22.944], [2.82, 9.451, 23.529], [8.456, 3.582, 21.143], [6.551, 6.601, 20.803], [9.901, 2.344, 21.901], [2.897, 3.929, 19.135], [5.439, 7.882, 22.626], [6.288, 5.721, 23.322], [3.226, 4.053, 21.299], [5.754, 4.119, 21.417], [7.291, 4.548, 19.026], [8.153, 9.254, 22.935], [0.565, 8.091, 22.171], [0.477, 6.032, 18.068], [4.445, 3.852, 17.648], [0.725, 0.799, 18.342], [7.649, 6.712, 19.119], [7.414, 7.355, 22.496], [8.46, 10.022, 16.875], [8.562, 2.403, 23.454], [6.665, 5.971, 14.233], [0.888, 2.479, 23.506], [0.99, 5.905, 23.385], [0.543, 0.487, 21.966], [0.058, 2.038, 16.986], [7.764, -0.069, 18.59], [6.955, 3.613, 16.4], [4.075, 5.977, 19.378], [9.651, 9.583, 21.373], [3.293, 7.523, 21.423], [2.549, 9.824, 18.392], [4.874, 5.456, 13.577], [5.577, -0.21, 23.712], [2.337, 8.827, 16.242], [8.152, 2.132, 18.255], [-0.121, 2.038, 19.855], [4.64, 2.497, 19.729], [4.051, 0.57, 19.204], [9.342, 3.681, 19.246], [6.4, 6.301, 17.295], [7.326, 4.047, 22.82], [0.754, 9.993, 16.601], [5.856, 0.672, 21.408], [7.185, 8.672, 19.055], [3.68, 7.735, 17.312], [6.087, 2.486, 23.302], [8.718, 5.779, 22.832], [3.243, 0.674, 21.458], [3.444, 5.761, 23.343], [8.853, 2.791, 16.206], [2.119, 0.87, 23.105], [1.279, 7.194, 19.508], [9.46, 4.56, 17.34], [1.785, 3.579, 15.391], [6.973, 7.954, 13.544], [9.812, 9.69, 14.273], [8.981, 7.053, 17.41], [10.469, 8.907, 11.664], [5.455, 1.41, 14.914], [9.768, 10.03, 19.35], [4.046, 5.196, 15.248], [8.0, 5.681, 15.983], [7.224, 9.687, 14.492], [6.238, 3.082, 18.292], [5.802, 0.798, 18.173], [9.677, 8.633, 16.115], [9.853, 5.453, 12.745], [0.917, 4.256, 19.1], [8.643, 7.323, 14.794], [4.826, 7.68, 13.628]]}, "run_times": ["melt and quench of 2 cells with the learned potential PET-MAD, 64 runs (162 atoms): 2,123 to 4,220 s each on 4 vCPUs (AMD EPYC, Intel Xeon).", "r²SCAN relaxation, 127 runs (162 atoms): 100 to 1,238 s each on 16 vCPUs (AMD EPYC, Intel Xeon).", "HSE06 single point, 4 runs (162 atoms): 411 to 592 s each on 16 vCPUs (AMD EPYC)."]}